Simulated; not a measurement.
{"formula": "Ba2P7I", "space_group": "P2_1/m", "property": "band gap under pressure", "method": {"name": "r²SCAN+rVV10, from cells of slightly less and more volume with the shape and atoms relaxed, at 0 K", "program": "dft", "known_error": "In our tests of r²SCAN on nine mostly stiff crystals without moments, the gap's dE/d ln V was on average 1.0 eV from the measured one and its dE/dP 7 meV per GPa, though a soft crystal's error per GPa can be many times that."}, "notes": ["The slopes leave out spin–orbit coupling, which can change them.", "The remaining notes are on the crystal's structure and ground state.", "The gap in r²SCAN+rVV10 is typically 20 to 30% too narrow, by our tests."], "values": {"gap_slope_with_pressure_meV_per_GPa": -119, "gap_slope_with_log_volume_eV": 3.88, "least_direct_gap_slope_with_log_volume_eV": 3.11, "hydrostatic_bulk_modulus_GPa": 32.7}, "structure": {"cell": {"a": 6.385, "b": 6.923, "c": 12.073, "beta": 95.99}, "sites": [["Ba", "2e", 0.0744, 0.25, 0.361], ["Ba", "2e", 0.302, 0.25, 0.9507], ["P", "2e", 0.4984, 0.25, 0.5519], ["P", "2e", 0.8344, 0.25, 0.5937], ["P", "2e", 0.8361, 0.25, 0.775], ["P", "4f", 0.3682, 0.5054, 0.1995], ["P", "4f", 0.3648, 0.0809, 0.6855], ["I", "2e", 0.8438, 0.25, 0.0864]], "relaxed_in": "r²SCAN+rVV10", "starting_structure": "a calculated one from the Materials Project"}, "ground_state": {"method": "r²SCAN+rVV10", "program": "dft", "energy_above_hull_meV_per_atom": 0, "band_gap_eV": 1.85, "band_gap_with_spin_orbit_eV": 1.84, "magnetic_order": "none"}, "notes_on_the_results": {"notes": ["With 2% less and more volume (steps of 0.02 in ln V), and the shape and atoms relaxed, the pressure changes by +0.69 and −0.62 GPa, which is a bulk modulus of 32.7 GPa. Each 1% of volume changes a by 0.31%, b by 0.41% and c by 0.27%, and the angles too.", "The r²SCAN+rVV10 gap changes by −79 meV when squeezed and by +76 meV when stretched, so dE/d ln V is 3.88 eV and dE/dP is −118.7 meV per GPa.", "The least direct gap changes by −63 meV when squeezed and by +61 meV when stretched, so its dE/d ln V is 3.11 eV and its dE/dP is −95.1 meV per GPa."]}, "run_times": {"this_property": ["r²SCAN+rVV10 relaxation in a fixed cell, 7 runs (20 atoms, 80 k-points): from 20 s (1 step) to 51 s (6 steps) on 16 vCPUs (AMD EPYC), summing to 3.9 min.", "r²SCAN+rVV10 single point with band energies, 3 runs (20 atoms, 24 k-points, bands at 39 k-points): 11 to 16 s each on 16 vCPUs (AMD EPYC), summing to 42 s.", "Together these used 74 vCPU-minutes."]}}